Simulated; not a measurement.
{"formula": "Hf5Mn4Rh", "space_group": "P4/mmm", "property": "relaxed structure and formation energy", "method": {"name": "r²SCAN", "program": "our DFT code", "known_error": "On magnetic metals in our tests, it missed measured formation enthalpies by 0.08 eV per atom and volumes by 2% on average. Its competing phases and elements may have used any of our builds. Put on one zero, their energies agreed within 0.13 meV per atom in nine of ten, but about one magnetic run in fifty ended in another state."}, "notes": ["A learned potential took the relaxation's first steps, and DFT finished it. No distortion of lower symmetry was looked for, except any that an order of spins or orbitals brings, so the crystal may be unstable against one.", "The values with spin–orbit coupling rest on a further run, with no atom moved and the spins started along c. All the others leave it out. In our tests on six compounds, our DFT code and VASP differed by 0.01 eV per atom on average in the coupling's effect on the formation energy.", "The hull is built from a list of measured and predicted phases of these elements, in the same method. Most of those were relaxed by a learned potential and then loosely by DFT, which in a few left the potential's cell as it was.", "In our tests the cohesive energies of 22 transition metals missed by 0.4 eV per atom on average, and a compound carries its elements' errors in proportion.", "The states at the Fermi level are averaged over about 0.1 eV.", "A label such as Hf1 counts that element's sites, in the structure's order.", "The formation energy is relative to hcp Hf, antiferromagnetic δ-Mn (lower in r²SCAN than its usual form) and fcc Rh.", "Our list of phases has no other structure of this formula, so none was compared.", "r²SCAN can give a metal moments that are too large, or that the real one lacks, and can choose the wrong order.", "r²SCAN's large moments on Mn made several metals' volumes over 5% too large in our tests."], "structure": {"cell": {"a": 3.192, "c": 16.241}, "sites": [["Hf", "1a", 0, 0, 0], ["Hf", "2g", 0, 0, 0.2099], ["Hf", "2g", 0, 0, 0.3969], ["Mn", "2h", 0.5, 0.5, 0.1027], ["Mn", "2h", 0.5, 0.5, 0.3035], ["Rh", "1d", 0.5, 0.5, 0.5]], "relaxed_in": "r²SCAN", "before_relaxation": {"source": "a calculated one from the Alexandria database", "space_group": "P4/mmm", "cell": {"a": 3.181, "c": 15.955}, "sites": [["Hf", "1a", 0, 0, 0], ["Hf", "2g", 0, 0, 0.1991], ["Hf", "2g", 0, 0, 0.3932], ["Mn", "2h", 0.5, 0.5, 0.0977], ["Mn", "2h", 0.5, 0.5, 0.2986], ["Rh", "1d", 0.5, 0.5, 0.5]]}}, "values": {"formation_energy_eV_per_atom": -0.219, "energy_above_hull_meV_per_atom": 88, "cohesive_energy_eV_per_atom": 5.24, "band_gap_eV": 0.0, "states_at_fermi_level_per_eV_per_atom": 0.71, "unenhanced_sommerfeld_coefficient_mJ_per_K2_per_mol_of_atoms": 1.68, "density_g_per_cm3": 12.19, "volume_Å3_per_atom": 16.55, "magnetic_order": "antiferromagnetic", "kind_of_order_is_decided_in_this_method": true, "net_moment_μB_per_formula_unit": 0.0, "formation_energy_with_spin_orbit_eV_per_atom": -0.229, "band_gap_with_spin_orbit_eV": 0.0, "states_at_fermi_level_with_spin_orbit_per_eV_per_atom": 0.74, "dimensions_of_bonding": 3, "is_polar": false, "nearest_neighbours_Å": {"Hf–Mn": 2.72, "Hf–Rh": 2.81}, "neighbours": {"Hf1": "8 Mn at 2.81 Å and 6 Hf (4 at 3.19 and 2 at 3.41 Å)", "Hf2": "8 Mn (4 at 2.72 and 4 at 2.85 Å) and 6 Hf (1 at 3.04, 4 at 3.19 and 1 at 3.41 Å)", "Hf3": "4 Mn at 2.72 Å, 4 Rh at 2.81 Å and 6 Hf (1 at 3.04, 4 at 3.19 and 1 at 3.35 Å)", "Mn1": "8 Hf (4 at 2.81 and 4 at 2.85 Å) and 6 Mn (4 at 3.19, 1 at 3.26 and 1 at 3.34 Å)", "Mn2": "8 Hf at 2.72 Å, 1 Rh at 3.19 Å and 5 Mn (4 at 3.19 and 1 at 3.26 Å)", "Rh": "8 Hf at 2.81 Å, 2 Mn at 3.19 Å and 4 Rh at 3.19 Å"}, "lowest_mixture_of_other_formulas": [{"formula": "HfMn2", "space_group": "P6_3/mmc", "share_of_atoms": 0.6, "formation_energy_eV_per_atom": -0.192, "structure_is_from": "the Materials Project"}, {"formula": "Hf2Rh", "space_group": "I4/mmm", "share_of_atoms": 0.3, "formation_energy_eV_per_atom": -0.641, "structure_is_by_analogy": true}, {"formula": "Hf", "share_of_atoms": 0.1}], "energy_above_that_mixture_meV_per_atom": 88}, "run_times": {"relaxation_and_ground_state": ["The learned potential PET-OMat, first guess at the structure, which DFT may not use (10 atoms): 9 s on 4 vCPUs (AMD EPYC).", "Our DFT code, r²SCAN single point, 3 runs (10 atoms, spin-polarised): from 1.7 min (288 k-points, light settings) to 5.3 min (50 k-points) on 4 vCPUs (Intel Xeon), summing to 9.3 min.", "Our DFT code, r²SCAN single point, 3 runs (20 atoms, 144 k-points, spin-polarised, light settings): 52 s to 6.6 min each on 16 vCPUs (Intel Xeon), summing to 12 min.", "Our DFT code, r²SCAN relaxation, 5 runs (10 atoms): from 17 s (256 k-points, 6 steps) to 63 s (484 k-points, spin-polarised, 6 steps) on 16 vCPUs, summing to 3.6 min.", "Our DFT code, r²SCAN single point, 11 runs (10 atoms): from 22 s (288 k-points, light settings) to 2.8 min (512 k-points, spin-polarised) on 4 vCPUs (Intel Xeon), summing to 16 min.", "Our DFT code, r²SCAN single point, 6 runs (20 atoms, 144 k-points, spin-polarised, light settings): 25 s to 1.9 min each on 16 vCPUs, summing to 4.5 min.", "Our DFT code, r²SCAN relaxation (20 atoms, 128 k-points, spin-polarised, 8 steps): 3.2 min on 16 vCPUs (AMD EPYC).", "Our DFT code, r²SCAN single point with band energies (10 atoms, 512 k-points, bands at 162 k-points, spin-polarised): 74 s on 16 vCPUs (Intel Xeon).", "Our DFT code, r²SCAN single point with density of states (10 atoms, 162 k-points, 1,296-point k-mesh for the density of states, spin-polarised): 28 s on 16 vCPUs (Intel Xeon).", "Our DFT code, r²SCAN+SOC single point with density of states (10 atoms, 162 k-points, 1,296-point k-mesh for the density of states): 1.8 min on 16 vCPUs (Intel Xeon).", "Together these used 8.8 vCPU-hours."]}}